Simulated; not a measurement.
{"formula": "YGa3(BO3)4", "space_group": "R32", "property": "band gap under pressure", "method": {"name": "r²SCAN, from cells of slightly less and more volume with the shape and atoms relaxed, at 0 K", "program": "dft", "known_error": "In our tests of r²SCAN on nine mostly stiff crystals without moments, the gap's dE/d ln V was on average 1.0 eV from the measured one and its dE/dP 7 meV per GPa, though a soft crystal's error per GPa can be many times that."}, "notes": ["The remaining notes are on the crystal's structure and ground state.", "The gap in r²SCAN is typically 20 to 30% too narrow, by our tests."], "caution": "Some of these results are doubtful; see the notes after them.", "values": {"gap_slope_with_pressure_meV_per_GPa": 63.0, "gap_slope_with_log_volume_eV": -11.8, "least_direct_gap_slope_with_log_volume_eV": null, "hydrostatic_bulk_modulus_GPa": 188}, "structure": {"cell": {"a": 9.45, "c": 7.433}, "sites": [["Y", "3a", 0, 0, 0], ["Ga", "9d", 0.5511, 0, 0], ["B", "3b", 0, 0, 0.5], ["B", "9e", 0.4465, 0, 0.5], ["O", "9e", 0.5919, 0, 0.5], ["O", "9e", 0.8543, 0, 0.5], ["O", "18f", 0.0272, 0.2123, 0.1832]], "relaxed_in": "r²SCAN", "starting_structure": "a calculated one from the Materials Project"}, "ground_state": {"method": "r²SCAN", "program": "dft", "energy_above_hull_meV_per_atom": 5, "band_gap_eV": 5.55, "magnetic_order": "none"}, "notes_on_the_results": {"notes": ["With 2% less and more volume (steps of 0.02 in ln V), and the shape and atoms relaxed, the pressure changes by +3.91 and −3.59 GPa, which is a bulk modulus of 188 GPa. Each 1% of volume changes a by 0.22% and c by 0.56%.", "The r²SCAN gap changes by +229 meV when squeezed and by −244 meV when stretched, so dE/d ln V is −11.83 eV and dE/dP is 63.0 meV per GPa.", "The least direct gap changes by +86 meV when squeezed and by −225 meV when stretched. Those make no single slope. The squeezed side alone gives a dE/d ln V of −4.30 eV and the stretched side −11.27, and neither counts as a result."]}, "run_times": {"this_property": ["r²SCAN relaxation in a fixed cell, 5 runs (20 atoms, 208 k-points): from 13 s (2 steps) to 27 s (5 steps) on 16 vCPUs (AMD EPYC), summing to 93 s.", "r²SCAN single point with band energies, 3 runs (20 atoms): from 18 s (4×4×4 k-mesh, bands at 34 k-points) to 19 s (54 k-points, bands at 33 k-points) on 4 vCPUs (AMD EPYC), summing to 55 s.", "Together these used 28 vCPU-minutes."]}}